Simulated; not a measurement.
{"step": "AlH(CH3)I* → AlHI* + CH3*", "face": "γ-TiAl(110)", "about": "Part of a network of reactions for the thermal atomic layer deposition of TiAl on itself. The slab was cut from the crystal at rev-vdW-DF2's lattice (a = 2.808, c = 4.064 Å), and is 8.4 Å thick, with its lowest 57% of atoms held and Al outermost. Its indices are those of the usual four-atom cell, whose a is √2 times that one. In rev-vdW-DF2 it had the lowest surface energy, by only 1 to 3%, of 8 endings of 5 low-index faces that aren't polar, each in its smallest cell, at chemical potentials midway between those of the film's equilibria with its two neighbouring solids. In rev-vdW-DF2's tests of this slab with Cl, CO and an adatom, a finer k-mesh than the energies' moved an energy of adsorption by up to 0.02 eV (1.3%), a wider cell (where the site was the same) by 0.02 eV (1.4%), and more held layers by 0.09 eV (6.0%), where the percentages are of those energies' mean size. The film is taken to be this form of the crystal, though it may grow in another, or be amorphous. The clean slab has no moment in rev-vdW-DF2, but r²SCAN+rVV10 has a magnetic state that is 5 meV an atom lower, which isn't used.", "method": "Plane-wave PAW DFT in our DFT code. rev-vdW-DF2 made the structures and vibrations, from starts that learned potentials proposed, and r²SCAN+rVV10, optB88-vdW and RPBE are single points on those structures. optB88-vdW is close kin to rev-vdW-DF2, so their agreement shows little, and RPBE has no dispersion, so it binds large fragments too weakly. A star marks what is adsorbed. Each fragment is alone in its cell on a clean face, where a film that grows is crowded and rough. Energies are electronic, with no zero-point energy unless they say so. The slab is Al48Ti36, with its lowest 48 atoms held, in a cell of 1.37 nm² by 25 Å, with a dipole correction. Its k-mesh is 2×2 shifted for structures and 3×3 for energies, which are extrapolated from a Gaussian smearing of 0.2 eV. Each energy had a search for lower electronic states. rev-vdW-DF2's also tested for a magnet, and the other methods have spin only where it found one. Wavenumbers are with the slab held still, so by the reduced mass the stretch of a bond to one of its atoms is too low, by up to about half where that atom is much the lighter. Reactants and products are each at their lowest found, and apart, from runs that aren't among those timed here. Free molecules and solids were relaxed in rev-vdW-DF2 too, in cells and meshes of their own, and each method has one cutoff for them and the slab. Atoms count as bonded within 1.22 times the sum of their covalent radii plus 0.1 Å, and hollows of different stacking aren't told apart.", "search": "The learned potential PET-MAD began 18 scans and 40 guesses with the bonds half made, and refined the lowest, which it also tried at 24 other places. Another learned potential climbed from 32 copies of the lowest tops. DFT tried 3 of the lowest paths, and a lower one may exist. Moves between sites and conformers are taken to be faster than the step. One calculator jumped between all these structures, which is the likely cause of any warning on its trajectory's energy.", "known_errors": ["Against 15 barriers of small molecules on Ru, Rh, Ir and NiAl, derived from measurements (three are those of functionals that match molecular beams, one of them RPBE), the mean absolute error was 0.41 eV (46% of the mean size) in rev-vdW-DF2, 0.50 (55%) in r²SCAN+rVV10, 0.35 (39%) in optB88-vdW and 0.16 (18%) in RPBE. On average rev-vdW-DF2 put the 7 from the gas 0.56 eV (77%) too low, the 5 splittings on the surface 0.29 eV (31%) too low and the 3 recombinations 0.28 eV (22%) too high. In rev-vdW-DF2, 29 differences between them of over 0.2 eV (0.87 on average) were 58% off, and 86% had the right sign. So rev-vdW-DF2 missed our pass mark (0.2 eV and 25%, with differences under 50% off and 85% right in sign). RPBE met it. Trends between faces are barely tested. No measured case had a halogen, a precursor or a large ligand, or was on Mo or a silicide.", "In all 26 whole reactions that were checked against tabulated enthalpies (of metal halides, carbonyls and RuO₄), all four methods put the way from the gaseous precursor to the film too far uphill, by a mean 1.6 to 1.9 eV a molecule (47% to 57% of the mean size). Their spread doesn't show this error, and how it's shared among the steps is unknown.", "A random 162 steps were searched again on PET-MAD alone, about three times as hard and from another seed. In rev-vdW-DF2 its top was over 0.1 eV lower (about 14% of a typical barrier) in 24, and that much higher in 11. Only 10 of the lower ones were converged saddles that lead to the products, and those were at most 0.5 eV lower.", "As a test of the program alone, VASP made r²SCAN+rVV10 single points on the same structures for 1099 steps of smaller fragments without spin. Its barriers differed from our DFT code's by a mean 0.004 eV (0.6% of their mean size), and by at most 0.03."], "outcome": "The top is a saddle that was converged on DFT's forces, with a negative curvature along its mode. DFT relaxations from its two sides gave the structures before and after it. Those could stop at 0.05 eV/Å, so either may be a shelf and no true minimum.", "top_above_the_reactants_eV": {"rev-vdW-DF2": 0.39, "r²SCAN+rVV10": 0.4, "optB88-vdW": 0.4, "RPBE": 0.4, "range": "0.01 eV, 3% of their mean size (0.01 eV without RPBE)"}, "top_above_the_free_molecule_eV": {"rev-vdW-DF2": -1.51, "r²SCAN+rVV10": -1.7, "optB88-vdW": -1.48, "RPBE": -0.84, "range": "0.86 eV, 62% of their mean size (0.22 eV without RPBE)", "signs": "agree"}, "reaction_energy_eV": {"rev-vdW-DF2": 0.36, "r²SCAN+rVV10": 0.41, "optB88-vdW": 0.35, "RPBE": 0.27, "range": "0.14 eV, 40% of their mean size (0.06 eV without RPBE)", "signs": "agree"}, "rates": {"about": "By transition-state theory, at kT/h over the highest in free energy of the top and the two sides, with no tunnelling, diffusion or count of equivalent paths. Where two fragments meet, a constant is per site, and is to be multiplied by both coverages. The adsorbate's atoms vibrate harmonically on a rigid slab, with imaginary modes and those under 50 cm⁻¹ raised to that, which understates the entropy of what is loosely bound.", "°C": [200, 300, 400], "forward": {"rev-vdW-DF2_zero_point_change_to_the_top_eV": -0.02, "rev-vdW-DF2_prefactor_over_the_top_at_300_°C_per_s": "2.1e+12", "log10_rate_constant_per_s": {"rev-vdW-DF2": [8.3, 9.0, 9.5], "r²SCAN+rVV10": [8.2, 8.9, 9.4], "optB88-vdW": [8.2, 8.9, 9.5], "RPBE": [8.2, 8.9, 9.4], "range": [0.1, 0.1, 0.1], "range_without_RPBE": [0.1, 0.1, 0.1]}}, "backward": {"rev-vdW-DF2_zero_point_change_to_the_top_eV": 0.0, "rev-vdW-DF2_prefactor_over_the_top_at_300_°C_per_s": "7.7e+11", "log10_rate_constant_per_s": {"rev-vdW-DF2": [11.6, 11.6, 11.7], "r²SCAN+rVV10": [11.9, 11.9, 11.9], "optB88-vdW": [11.4, 11.4, 11.5], "RPBE": [10.4, 10.7, 10.9], "range": [1.5, 1.2, 1.0], "range_without_RPBE": [0.5, 0.5, 0.4]}}, "from_the_gas": {"about": "Of an ideal gas that is trapped at every collision, and then either leaves or takes this step, on 15 sites a nm².", "collisions_per_site_and_s_at_10_Pa": [6200.0, 5600.0, 5200.0], "log10_chance_per_collision": {"rev-vdW-DF2": [0.0, 0.0, 0.0], "r²SCAN+rVV10": [0.0, 0.0, 0.0], "optB88-vdW": [0.0, 0.0, 0.0], "RPBE": [0.0, 0.0, -0.1], "range": [0.0, 0.0, 0.1], "range_without_RPBE": [0.0, 0.0, 0.0]}}}, "in_rev-vdW-DF2": {"apart": {"AlH(CH3)I*": "Al to 4 Al and 1 Ti; H to 1 Al; I to 1 Al", "AlHI*": "Al to 4 Al and 1 Ti; H to 1 Al", "CH3*": "C to 1 Al"}, "along_the_path": {"before": {"eV_against_the_top_on_the_structures_mesh": -0.39, "parting_Al1–C2_Å": 1.98, "bonded": "Al to 4 Al and 1 Ti; H to 1 Al; I to 1 Al"}, "top": {"eV_against_the_top_on_the_structures_mesh": 0.0, "parting_Al1–C2_Å": 2.77, "bonded": "Al to 4 Al and 1 Ti; C to 1 Al; H to 1 Al"}, "after": {"eV_against_the_top_on_the_structures_mesh": -0.03, "parting_Al1–C2_Å": 3.17, "bonded": "Al to 4 Al and 1 Ti; C to 1 Al; H to 1 Al"}}, "at_the_top": {"bonds_to_the_slab_Å": {"Al1–Al(s)": [2.58, 2.76, 2.85, 3.1], "Al1–Ti(s)": [2.6], "C2–Al(s)": [2.05], "H6–Al(s)": [1.77]}, "own_bonds_Å": {"C2–H3": 1.1, "C2–H4": 1.11, "C2–H5": 1.1, "Al1–H6": 1.77, "Al1–I7": 2.57}, "bader_charge_e": -1.46, "bader_charges_e": {"Al1": 0.83, "C2": -0.73, "H3": 0.0, "H4": -0.03, "H5": 0.01, "H6": -0.85, "I7": -0.69}, "work_function_eV": {"clean": 4.29, "with_it": 4.55}, "d_band_centre_of_the_bonded_atoms_when_clean_eV": 1.13, "largest_move_of_a_slab_atom_Å": 0.32, "wavenumbers_cm-1": "65i 20 34 89 99 119 163 218 369 422 572 606 622 1090 1180 1257 1372 1396 2894 2951 3000", "structure_Å": "Al1 0.00 0.00 1.28; C2 -1.92 -1.69 2.35; H3 -2.17 -2.73 2.61; H4 -1.03 -1.46 2.97; H5 -2.73 -1.04 2.71; H6 -1.36 1.02 1.78; I7 1.59 0.26 3.29; Ti(s) 0.19 -0.28 -1.29; Al(s) 2.31 1.12 0.03; Al(s) -1.96 1.20 0.12; Al(s) 2.27 -1.68 0.00; Al(s) -1.93 -1.70 0.30"}}, "notes": ["No barrier was sought between the gas and its adsorbed state."], "run_times": ["a search for a fragment's poses with the learned potential PET-MAD (91 atoms): 798 s on 16 vCPUs (AMD EPYC).", "a search for a step's saddles with the learned potential PET-MAD (91 atoms): 887 s on 16 vCPUs (Intel Xeon).", "rev-vdW-DF2 search for a saddle and its ends in our DFT code, with the learned potential PET-MAD choosing the steps, 2 runs (91 atoms): 1,207 to 2,318 s each on 16 vCPUs (AMD EPYC, Intel Xeon).", "rev-vdW-DF2 relaxation of a slab in our DFT code (84 atoms): 24 s on 16 vCPUs (AMD EPYC).", "rev-vdW-DF2 single point on a slab in our DFT code, with a search for lower electronic states, 3 runs (84 to 91 atoms): 22 to 463 s each on 16 vCPUs (AMD EPYC).", "r²SCAN+rVV10 single point on a slab in our DFT code, with a search for lower electronic states, 2 runs (84 to 91 atoms): 85 to 234 s each on 16 vCPUs (AMD EPYC).", "optB88-vdW single point on a slab in our DFT code, with a search for lower electronic states, 2 runs (84 to 91 atoms): 35 to 73 s each on 16 vCPUs (AMD EPYC, Intel Xeon).", "RPBE single point on a slab in our DFT code, with a search for lower electronic states, 2 runs (84 to 91 atoms): 26 to 41 s each on 16 vCPUs (AMD EPYC).", "searches for saddles and their ends with a learned potential, and not DFT (91 atoms): 55 s on one shared H100.", "rev-vdW-DF2 force constants of an adsorbate by finite differences in our DFT code, 2 runs (91 atoms): 365 to 1,439 s each on 16 vCPUs (Intel Xeon)."]}